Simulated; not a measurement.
{"formula": "LiMnIn4S8", "space_group": "Cm", "property": "magnetic ground state among collinear orders", "method": {"name": "r²SCAN", "program": "dft", "known_error": "On metals of V to Ni other than oxides and halides in our tests, it told rightly whether a magnet has a net moment or is an antiferromagnet in 82 of 96, made strong magnets' net moments 14% too large on average, and gave moments to 13 of 22 that have no magnetic order. Its competing phases and elements may have used any of our builds. Put on one zero, their energies agreed within 0.13 meV per atom in nine of ten, but about one magnetic run in fifty ended in another state."}, "notes": ["The moments are spins alone, and a site's is that within a sphere whose radius is about 0.4 of its atom's shortest bond.", "A label such as S6 counts that element's sites, in the structure's order.", "r²SCAN can give a metal moments that are too large, or that the real one lacks, and can choose the wrong order."], "caution": "Some of these results are doubtful; see the notes after them.", "values": {"magnetic_order": "ferromagnetic", "kind_of_order_is_decided_in_this_method": true, "net_moment_μB_per_formula_unit": 4.0, "magnetisation_T": 0.15, "site_moments_μB": {"Mn": 3.73, "S6": -0.04, "S5": -0.06, "S1": 0.04}, "list_of_orders_from_another_structure_or_filling": [{"order": "parallel spins", "energy_meV_per_magnetic_atom": 0}, {"order": "spins opposed in 1/6 of the Mn–Mn pairs at 7.52 Å", "energy_meV_per_magnetic_atom": 16.3}, {"order": "spins opposed in 1/3 of the Mn–Mn pairs at 7.52 Å", "energy_meV_per_magnetic_atom": 29}, {"order": "spins opposed in all of the Mn–Mn pairs at 7.52 Å", "energy_meV_per_magnetic_atom": 48}]}, "structure": {"cell": {"a": 13.217, "b": 7.499, "c": 7.417, "beta": 123.55}, "sites": [["Li", "2a", 0, 0, 0], ["Mn", "2a", 0.3642, 0, 0.6231], ["In", "2a", 0.3728, 0, 0.1137], ["In", "2a", 0.7573, 0, 0.2619], ["In", "4b", 0.1363, 0.2384, 0.6399], ["S", "2a", 0.1302, 0, 0.39], ["S", "2a", 0.1394, 0, 0.8895], ["S", "2a", 0.6152, 0, 0.3833], ["S", "2a", 0.6236, 0, 0.8625], ["S", "4b", 0.3728, 0.2285, 0.8536], ["S", "4b", 0.3881, 0.2246, 0.4079]], "relaxed_in": "r²SCAN", "starting_structure": "a calculated one from the Alexandria database"}, "ground_state": {"method": "r²SCAN", "program": "dft", "energy_above_hull_meV_per_atom": 31}, "notes_on_the_results": {"notes": ["By their coarse meshes of k-points, the list's energies can be several meV off.", "The runs in the list of orders had another structure, spin state or filling of the orbitals than the ground state, so their energies don't measure the coupling of its spins.", "The crystal's relaxation began in space group R3m with 14 atoms in the primitive cell, and didn't keep that symmetry.", "This is the lowest state found from seven collinear starts. The list's distances and energies, per Mn, are from rougher runs with fewer k-points, on the structure to which parallel spins first relaxed. With the two compared states relaxed and with the full k-points, the best other state (spins opposed in 1/3 of the pairs at 7.52 Å) lies 7.8 meV per Mn higher. The gap depends on the magnetic order: on the k-points of the final runs in r²SCAN, an order with opposed spins at +7.8 meV per Mn has a gap of about 0.4 eV, where the given order has none. The list leaves out further states, from +77 up.", "Parallel spins gain 31 meV per Mn on leaving the crystal's symmetry, under which the electrons share a degenerate level's orbitals equally. That comes from filling some of those orbitals rather than others, together with the distortion, and mostly from the filling if the atoms hardly move.", "It is a half-metal, with its gap in the minority spin.", "The ground state's bands, in r²SCAN, touch or overlap only slightly, and that functional can close a real gap."]}}